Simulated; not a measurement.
{"formula": "Li2Au5Cd", "space_group": "I4/mmm", "property": "optical response and colour of a metal", "method": {"name": "r²SCAN", "program": "dft", "known_error": "In our tests on 21 metals, its reflectance near 633 nm missed the measured one by 4 percentage points in the median, but by 19 to 28 in copper, TiN and AuAl₂, and in an earlier test by 38 in VN."}, "notes": ["The spectrum is that of independent particles, without local fields or spin–orbit coupling. The free electrons' damping isn't calculated, but taken as 0.1 eV. The transitions between bands are smeared by 0.1 eV, and their lifetimes, which would smooth peaks and dips, are left out.", "A reflectance is a flat surface's at normal incidence, and the colour is that of its mirror reflection in daylight. They and ε are means over polarisations. The film is free-standing and has that mean ε, and the sunlight is AM1.5G. The sphere is far smaller than the wavelength, and a value for a range is a mean over photon energy.", "r²SCAN puts the filled d bands of Au too high, so any transitions from them begin too low, in a true metal by some tenths of an eV.", "The lowest plasmon is taken as the first energy at which ε₁ rises through zero with an ε₂ under 2, or under 5 if that zero is sharp."], "structure": {"cell": {"a": 5.756, "c": 8.073}, "sites": [["Li", "4c", 0, 0.5, 0], ["Au", "2a", 0, 0, 0], ["Au", "8f", 0.25, 0.25, 0.25], ["Cd", "2b", 0, 0, 0.5]], "relaxed_in": "r²SCAN", "starting_structure": "a calculated one from the Alexandria database"}, "values": {"unscreened_plasma_energy_of_free_electrons_eV": 7.77, "polarisation_of_plasmon_and_onset": "none, as they are those of the mean ε", "lowest_plasmon_eV": null, "interband_onset_eV": null, "reflectance_percent": {"450 nm": 60, "550 nm": 67, "633 nm": 83, "650 nm": 85}, "permittivity_at_633_nm": {"ε1": -14, "ε2": 5.7}, "interband_ε2": {"0.5 eV": 64, "0.75 eV": 34, "1 eV": 20, "1.25 eV": 12, "1.5 eV": 8.2, "2 eV": 4.9, "3 eV": 6.5, "5 eV": 4.3}, "plasmonic_quality_−ε1/ε2_at_633_nm": 2.5, "colour_CIELAB": {"L*": 87, "a*": 7, "b*": 10, "C*": 12}, "sunlight_absorbed_by_an_opaque_piece_percent": 20, "daylight_through_a_10_nm_film_percent": 44, "width_of_hyperbolic_range_eV": 0.0, "absorption_of_a_small_sphere_in_water_um2_per_um3": {"400 to 700 nm": 27, "700 to 1350 nm": 1.6}, "mean_interband_ε2_from_800_to_2500_nm": 24}, "ground_state": {"method": "r²SCAN", "program": "dft", "energy_above_hull_meV_per_atom": 16, "magnetic_order": "none"}, "notes_on_the_results": {"notes": ["The mean ε₁ first rises through zero at 7.53 eV, but with an ε₂ of 2.2 that is too damped to count as a plasmon. With such a loss a zero counts only if its width is under a fifth of its energy, and this one's width is 5.86 eV. The mean ε has no plasmon up to 23 eV.", "Up to 8 eV, the mean ε₂ of the transitions between bands has a local peak of 7.4 at 2.5 eV. It is already over 1 at 0.3 eV, the lowest energy that is looked at, so no onset is given.", "The absorption of a small sphere of it in water has no strong, clear peak between 0.5 and 5 eV, but rises to 109 μm² per μm³ by 5 eV. The sphere's plasmon needs ε₁ near −3.5 and a small ε₂."]}, "run_times": {"this_property": ["r²SCAN single point with independent-particle optics (8 atoms, 432 k-points, 103 bands, k·p interpolation between the k-points): 37 s on 4 vCPUs (AMD EPYC)."]}}